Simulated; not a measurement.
{"material": "amorphous SiO₂/largely crystalline HfO₂ with an oxide layer of 75% Dy and 25% Rb", "family": "dipole layers between amorphous silica and largely crystalline hafnia", "design": {"dopant": "Rb", "codopant": "Dy", "share": 75}, "added_cations_1e14_per_cm2": {"Dy": 5.44, "Rb": 1.81}, "method": "Learned potentials made this structure. NEP89 quenched the two films, and PET-MAD relaxed them, and then, with every mass set to 25 u, melted the middle of the stack at 5000 K, held it at 3200 K for 4.5 ps, cooled it to 1400 K in 9 ps and then to 100 K, and relaxed it. r²SCAN in our DFT code at 500 eV (PAW, Γ point, dipole correction) then relaxed it for up to 12 steps, towards 0.12 eV/Å. Atoms tagged 0 stayed where the potentials put them, and those tagged 2 moved as one body. The undoped stacks' and crystalline oxides' values were calculated beforehand in our DFT code, with the same PAW files. A threshold shift is the vacuum step of a blank, which is the same stack with a layer of HfO₂, less this stack's. The learned potential is poor for open 4f shells, so it melted Y in place of Dy, and only the DFT relaxation tells the two apart. There Dy is trivalent, with its 4f electrons held in the core, so their levels are left out of the gap.", "check_against_measurements": "This method missed its check: for six elements, differences between mean shifts were 0.32 V off, where 0.25 was allowed and predicting no change gives 0.44. That supports a large change's direction, and not its size. The other quantities are unchecked. Measured with Dy alone, in other stacks: about −0.25 V from a 1 nm cap, of which an unknown share reached the interface (Van Elshocht et al., Journal of Vacuum Science and Technology B 27, 209, 2009). No measured shift was compared for Rb.", "limits": "There is no silicon channel, gate metal or fixed charge, and the layer was put at the interface by hand. The potentials have no explicit long-range electrostatics. PET-MAD's energies favour large dipoles more than r²SCAN's do, so it probably exaggerates differences between layers. The slab's free faces can set its gap. The melt's height is fixed by an assumed volume for each oxide, which the added thickness mostly repeats.", "note": "This is one small glass. Its step scatters from glass to glass by 0.6 to 1.2 V, depending on the layer, so only the mean of many is a prediction. A state's shares are as our DFT code divides it among the atoms, and another division would give other shares.", "caution": "Some of these results are doubtful; see the notes after them.", "zero_of_the_shifts": "The blank only adds HfO₂ to HfO₂, which should shift nothing, yet its vacuum step lies 0.26 ± 0.05 V from that of the stack with no layer, for an unknown cause. So the zero of these shifts is unsure by about that much, and those from the blank were mostly more negative than the measured ones.", "threshold_shift_of_all_cells_V": {"mean": -0.789, "standard_error": 0.092, "cells": 127, "mean_from_the_stack_with_no_layer": -0.521}, "r2SCAN": {"vacuum_step_hafnia_less_silica_eV": -0.67, "slab_gap_eV": 4.306, "highest_filled_state_shares": {"O": 0.94, "Si": 0.01, "Hf": 0.03, "Dy": 0.02, "Rb": 0.01}, "lowest_empty_state_shares": {"O": 0.57, "Si": 0.03, "Hf": 0.33, "Dy": 0.03, "Rb": 0.04}, "threshold_shift_V": -0.62, "largest_force_left_eV_per_angstrom": 0.213, "dopants": {"Dy": {"effective_coordination_number": 5.62, "oxygen_bond_angstrom": 2.276, "share_of_its_oxygens_on_Si": 0.24, "share_of_its_oxygens_on_Hf": 0.76}, "Rb": {"effective_coordination_number": 5.9, "oxygen_bond_angstrom": 2.932, "share_of_its_oxygens_on_Si": 0.67, "share_of_its_oxygens_on_Hf": 0.5}}, "Si_O_Si_bridges": 44, "oxygens_on_one_Si": 8, "O_O_bonds": 0}, "structure_from_the_learned_potentials": {"cell_angstrom": [10.5, 10.5, 29.0], "elements": "O Si O Si O O O Si Si Si Si O O O O O O O Si O O O O O O O O Si Si O O O Si Si Si Si O O O O O Si O Si Si O O Si O O O Si Si Si O O Si O O O O O O O O O O Si Si O O Si O O O Hf Hf O O O O Hf Hf O O Hf O O O Hf Hf O Hf O O O O O O Hf Hf Hf O Hf Hf O O O O O O O O O Hf Hf Hf O O O O Hf Hf O O O Hf O O Hf O Hf Hf O Hf O O O O Hf O O O O Dy Dy Dy O Rb Rb O O O Dy Dy O Dy O O O O O", "tags": "000111001000100001110011001000101100001100001110000111111100111110111110122111221122221221111121112222111211111111122221222222111121212122122222111111111111111111", "positions_angstrom": [[5.39, 8.342, 5.686], [2.246, 3.444, 5.77], [2.34, 6.485, 7.754], [3.451, 8.939, 10.685], [9.139, 5.218, 10.506], [6.597, 9.414, 13.552], [1.194, 2.421, 5.052], [0.856, 8.887, 6.268], [7.787, 4.534, 9.913], [4.861, 2.137, 6.384], [2.404, 6.354, 6.125], [0.125, 1.775, 7.377], [9.339, 9.592, 10.605], [1.341, 10.381, 5.831], [5.27, 7.155, 8.001], [6.27, 3.005, 6.396], [5.158, 4.375, 8.245], [3.294, 3.817, 9.992], [2.01, 0.958, 10.868], [6.186, 7.13, 12.356], [3.773, 2.955, 5.477], [7.704, 4.504, 8.28], [8.72, 0.465, 12.877], [4.077, 5.985, 11.162], [3.962, 6.274, 5.756], [1.108, 8.76, 7.866], [2.427, 7.83, 10.04], [6.443, 4.4, 7.249], [5.823, 9.786, 6.299], [7.312, 9.922, 5.711], [7.287, 0.506, 9.977], [1.628, 7.661, 5.53], [5.612, 5.751, 11.706], [6.776, 1.801, 10.76], [0.986, 2.712, 8.357], [5.941, 8.342, 8.857], [6.418, 5.698, 6.257], [5.719, 9.681, 7.928], [2.879, 10.335, 10.07], [10.209, 8.93, 13.205], [4.353, 1.982, 7.935], [0.433, 1.247, 5.874], [5.031, 0.62, 5.826], [8.786, 10.09, 6.263], [9.884, 10.074, 12.091], [4.971, 8.604, 10.146], [4.461, 7.85, 14.267], [1.553, 7.498, 8.767], [9.752, 8.802, 6.0], [9.444, 0.815, 5.411], [1.853, 4.984, 5.435], [2.894, 4.855, 11.217], [0.129, 5.252, 9.872], [5.972, 7.896, 13.785], [0.702, 0.432, 11.74], [2.924, 1.706, 11.93], [7.194, 0.429, 13.503], [5.358, 2.425, 10.272], [0.121, 3.906, 9.004], [8.699, 10.322, 7.879], [7.504, 8.392, 9.259], [6.583, 5.47, 10.421], [6.097, 1.896, 17.978], [0.201, 6.682, 9.144], [1.459, 1.85, 9.62], [2.088, 3.343, 7.369], [1.338, 5.263, 10.957], [8.274, 9.843, 9.392], [4.476, 3.153, 9.086], [7.807, 3.033, 10.565], [6.421, 1.393, 12.335], [5.295, 6.881, 6.4], [3.465, 2.095, 16.854], [7.881, 0.562, 23.944], [7.553, 9.312, 22.13], [3.083, 7.585, 17.291], [2.434, 0.309, 17.339], [9.387, 6.409, 18.76], [10.322, 0.567, 23.893], [5.025, 9.319, 21.934], [8.928, 9.598, 19.017], [2.202, 3.75, 17.585], [1.191, 4.062, 22.419], [2.63, 4.061, 23.946], [5.072, 7.567, 23.892], [9.027, 5.812, 23.519], [4.01, 6.062, 16.369], [7.881, 4.062, 23.948], [2.304, 2.312, 22.131], [7.5, 0.603, 18.787], [5.329, 1.866, 16.016], [6.81, 7.046, 14.893], [6.263, 5.429, 15.946], [8.118, 4.767, 15.894], [2.631, 0.561, 23.945], [2.909, 4.41, 12.787], [0.326, 6.462, 14.663], [0.866, 0.6, 20.298], [7.553, 2.314, 22.132], [3.776, 5.812, 23.52], [3.777, 9.311, 23.519], [6.441, 4.064, 22.421], [1.145, 4.015, 20.382], [0.494, 5.784, 19.622], [0.254, 9.315, 19.728], [2.303, 9.312, 22.131], [6.362, 7.657, 20.241], [2.126, 7.881, 15.484], [4.382, 1.06, 14.459], [6.127, 3.889, 20.283], [9.394, 7.914, 16.465], [3.863, 0.497, 19.312], [0.169, 4.106, 18.177], [5.349, 3.666, 15.341], [4.91, 2.367, 19.69], [1.19, 0.562, 22.42], [9.027, 2.313, 23.521], [10.322, 4.068, 23.89], [10.276, 2.32, 21.935], [6.349, 9.503, 18.208], [7.882, 7.562, 23.945], [1.191, 7.563, 22.417], [9.026, 9.312, 23.52], [2.631, 7.561, 23.943], [10.275, 9.322, 21.934], [10.275, 5.821, 21.934], [4.995, 9.311, 19.726], [1.497, 9.177, 18.177], [8.884, 1.982, 18.903], [0.216, 8.456, 15.129], [2.303, 5.811, 22.131], [0.114, 2.414, 19.644], [6.441, 7.562, 22.419], [6.323, 0.625, 20.33], [6.44, 0.562, 22.419], [3.781, 3.873, 18.986], [7.554, 5.812, 22.133], [10.322, 7.568, 23.89], [3.952, 7.728, 19.124], [3.776, 2.312, 23.521], [5.026, 2.318, 21.937], [5.071, 4.066, 23.892], [5.072, 0.564, 23.891], [5.025, 5.821, 21.936], [5.149, 5.76, 19.628], [9.964, 5.596, 16.553], [3.27, 9.659, 14.304], [1.342, 10.355, 15.615], [8.789, 6.196, 12.968], [9.772, 2.107, 15.584], [7.081, 1.139, 14.953], [6.393, 6.065, 17.812], [1.038, 7.586, 20.343], [4.449, 2.714, 12.967], [7.764, 7.748, 18.252], [1.833, 6.046, 18.098], [2.52, 5.825, 14.583], [3.819, 9.502, 16.745], [3.269, 9.036, 12.258], [1.312, 1.923, 18.098], [5.73, 4.509, 12.694], [1.589, 4.303, 15.814]]}, "structure_after_r2SCAN": {"cell_angstrom": [10.5, 10.5, 29.0], "elements": "O Si O Si O O O Si Si Si Si O O O O O O O Si O O O O O O O O Si Si O O O Si Si Si Si O O O O O Si O Si Si O O Si O O O Si Si Si O O Si O O O O O O O O O O Si Si O O Si O O O Hf Hf O O O O Hf Hf O O Hf O O O Hf Hf O Hf O O O O O O Hf Hf Hf O Hf Hf O O O O O O O O O Hf Hf Hf O O O O Hf Hf O O O Hf O O Hf O Hf Hf O Hf O O O O Hf O O O O Dy Dy Dy O Rb Rb O O O Dy Dy O Dy O O O O O", "tags": "000111001000100001110011001000101100001100001110000111111100111110111110122111221122221221111121112222111211111111122221222222111121212122122222111111111111111111", "positions_angstrom": [[5.39, 8.342, 5.686], [2.246, 3.444, 5.77], [2.34, 6.485, 7.754], [3.475, 8.92, 10.651], [9.137, 5.203, 10.483], [6.696, 9.427, 13.225], [1.194, 2.421, 5.052], [0.856, 8.887, 6.268], [7.852, 4.406, 9.896], [4.861, 2.137, 6.384], [2.404, 6.354, 6.125], [0.125, 1.775, 7.377], [9.529, 9.446, 10.426], [1.341, 10.381, 5.831], [5.27, 7.155, 8.001], [6.27, 3.005, 6.396], [5.158, 4.375, 8.245], [3.38, 3.774, 9.976], [2.16, 0.938, 10.77], [6.552, 7.095, 12.017], [3.773, 2.955, 5.477], [7.704, 4.504, 8.28], [8.926, 0.336, 12.601], [4.128, 5.967, 11.178], [3.962, 6.274, 5.756], [1.108, 8.76, 7.866], [2.442, 7.809, 10.029], [6.443, 4.4, 7.249], [5.823, 9.786, 6.299], [7.312, 9.922, 5.711], [7.329, 0.327, 9.996], [1.628, 7.661, 5.53], [5.679, 5.755, 11.723], [6.935, 1.715, 10.661], [0.986, 2.712, 8.357], [5.941, 8.342, 8.857], [6.418, 5.698, 6.257], [5.719, 9.681, 7.928], [2.974, 10.302, 9.944], [10.514, 8.834, 12.972], [4.353, 1.982, 7.935], [0.433, 1.247, 5.874], [5.031, 0.62, 5.826], [8.786, 10.09, 6.263], [10.105, 9.949, 11.892], [5.004, 8.573, 10.16], [4.794, 7.663, 13.832], [1.553, 7.498, 8.767], [9.752, 8.802, 6.0], [9.444, 0.815, 5.411], [1.853, 4.984, 5.435], [2.946, 4.809, 11.165], [0.141, 5.254, 9.86], [6.324, 7.84, 13.468], [0.825, 0.451, 11.587], [3.102, 1.625, 11.849], [7.464, 0.359, 13.308], [5.503, 2.39, 10.235], [0.121, 3.906, 9.004], [8.699, 10.322, 7.879], [7.522, 8.311, 9.192], [6.522, 5.012, 10.546], [6.803, 1.789, 17.653], [0.196, 6.689, 9.144], [1.57, 1.879, 9.58], [2.088, 3.343, 7.369], [1.395, 5.239, 10.889], [8.344, 9.725, 9.351], [4.551, 3.123, 9.084], [8.041, 2.852, 10.363], [6.684, 1.462, 12.269], [5.295, 6.881, 6.4], [4.11, 1.988, 16.683], [8.735, 0.375, 23.526], [8.406, 9.125, 21.712], [3.704, 7.464, 17.071], [3.17, 0.199, 17.285], [10.13, 6.365, 18.368], [11.175, 0.38, 23.475], [5.878, 9.131, 21.516], [9.65, 9.466, 18.565], [2.858, 3.655, 17.344], [2.044, 3.874, 22.001], [3.484, 3.873, 23.528], [5.925, 7.379, 23.474], [9.88, 5.625, 23.101], [4.741, 6.042, 16.087], [8.734, 3.874, 23.53], [3.157, 2.124, 21.713], [8.253, 0.475, 18.317], [5.913, 1.757, 15.795], [7.237, 7.133, 14.59], [6.854, 5.364, 15.555], [8.771, 4.881, 15.344], [3.484, 0.374, 23.527], [2.973, 4.214, 12.653], [1.027, 6.384, 14.296], [1.624, 0.401, 19.857], [8.407, 2.126, 21.714], [4.629, 5.624, 23.102], [4.63, 9.123, 23.101], [7.294, 3.876, 22.002], [1.952, 3.815, 19.947], [1.151, 5.614, 19.292], [0.919, 9.113, 19.371], [3.156, 9.125, 21.713], [7.177, 7.507, 19.818], [2.723, 7.761, 15.332], [4.803, 1.091, 14.229], [6.938, 3.736, 19.882], [10.038, 7.776, 16.086], [4.576, 0.323, 18.961], [0.776, 4.014, 17.855], [6.03, 3.536, 15.188], [5.694, 2.259, 19.339], [2.043, 0.375, 22.002], [9.88, 2.125, 23.103], [11.175, 3.88, 23.471], [11.129, 2.132, 21.517], [7.059, 9.369, 17.769], [8.735, 7.374, 23.527], [2.044, 7.375, 21.999], [9.88, 9.124, 23.102], [3.484, 7.373, 23.525], [11.128, 9.134, 21.516], [11.128, 5.634, 21.516], [5.821, 9.148, 19.346], [2.221, 8.979, 17.875], [9.49, 1.902, 18.762], [0.857, 8.36, 14.807], [3.157, 5.623, 21.713], [0.793, 2.246, 19.287], [7.294, 7.375, 22.001], [7.129, 0.426, 19.908], [7.293, 0.374, 22.001], [4.554, 3.756, 18.671], [8.407, 5.624, 21.715], [11.175, 7.38, 23.472], [4.724, 7.589, 18.817], [4.629, 2.124, 23.103], [5.879, 2.13, 21.519], [5.924, 3.879, 23.474], [5.925, 0.376, 23.473], [5.878, 5.633, 21.518], [5.906, 5.601, 19.224], [10.651, 5.463, 16.174], [3.815, 9.62, 14.212], [1.957, 10.206, 15.324], [9.255, 6.322, 12.874], [11.413, 2.101, 14.12], [7.541, 0.896, 14.806], [7.141, 5.88, 17.43], [1.795, 7.406, 19.956], [4.679, 2.682, 12.816], [8.468, 7.622, 17.775], [2.583, 5.856, 17.849], [3.289, 5.846, 14.294], [4.485, 9.434, 16.445], [3.24, 9.053, 12.204], [1.899, 1.802, 17.693], [5.6, 4.84, 13.035], [2.369, 4.244, 15.56]]}, "notes_on_the_results": {"known_limit": "Where our DFT code holds a lanthanide's 4f shell in the core, it uses pslibrary's PAW files with an added f projector. That projector was set by agreement with VASP, so a repeat in VASP isn't wholly independent. "}, "run_times": ["melt and quench of 2 cells with the learned potential PET-MAD, 64 runs (162 atoms): 2,013 to 7,165 s each on 4 vCPUs (AMD EPYC, Intel Xeon).", "r²SCAN relaxation in our DFT code, 127 runs (162 atoms): 134 to 1,082 s each on 16 vCPUs (AMD EPYC, Intel Xeon).", "HSE06 single point in our DFT code, 4 runs (162 atoms): 441 to 840 s each on 16 vCPUs (AMD EPYC, Intel Xeon)."]}